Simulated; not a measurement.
{"formula": "Y3Mg2RhIr2Sn", "space_group": "Amm2", "property": "plasma frequency and Fermi velocity", "method": {"name": "r²SCAN", "program": "The DFT code and BoltzTraP2 26.3.1", "known_error": "In our tests on 28 metals, its plasma frequencies missed the measured ones by 13% in the median and were mostly too high, most of all in the magnets Fe and FeSn, at 1.7 and 2.6 times the measured."}, "notes": ["BoltzTraP2 interpolated the bands from 483 irreducible k-points. The sums over the Fermi surface are at 300 K, without spin–orbit coupling. The plasma frequency is Drude's, unscreened. All electrons are taken to have one mean free path λ, which isn't calculated. Correlations that make electrons heavier are left out."], "values": {"plasma_frequency_eV": 2.97, "rms_fermi_velocity_1e5_m_per_s": 3.47, "resistivity_times_mean_free_path_1e-16_ohm_m2": 21.0, "lowest_plasma_frequency_eV": 2.14, "highest_plasma_frequency_eV": 3.79, "resistivity_times_mean_free_path_along_best_axis_1e-16_ohm_m2": 13.2, "resistivity_times_mean_free_path_along_worst_axis_1e-16_ohm_m2": 36.7}, "structure": {"cell": {"a": 4.01, "b": 12.654, "c": 7.368}, "sites": [["Y", "2a", 0, 0, 0], ["Y", "4d", 0, 0.2042, 0.3754], ["Mg", "4e", 0.5, 0.1231, 0.7088], ["Rh", "2a", 0, 0, 0.5767], ["Ir", "4e", 0.5, 0.1664, 0.0827], ["Sn", "2b", 0.5, 0, 0.3364]], "relaxed_in": "r²SCAN", "starting_structure": "a calculated one from the Open Quantum Materials Database"}, "ground_state": {"method": "r²SCAN", "program": "dft", "energy_above_hull_meV_per_atom": 37, "magnetic_order": "none"}, "notes_on_the_results": {"notes": ["The plasma frequency is 3.79 eV along a, 2.75 along c and 2.14 along b, with a root mean square of 2.97. On their own k-mesh, these sums have 0.58 states per eV and atom at the Fermi level.", "The resistivity times λ is 13.2 × 10⁻¹⁶ Ω m² along a, 25.2 along c and 36.7 along b, with a harmonic mean of 21.0."]}, "run_times": {"this_property": ["r²SCAN single point with band energies (9 atoms, 240 k-points, bands at 81 k-points): 30 s on 4 vCPUs (AMD EPYC).", "r²SCAN single point with band energies, 4 runs (9 atoms, 240 k-points): from 18 s (bands at 189 k-points) to 36 s (bands at 320 k-points) on 16 vCPUs (AMD EPYC), summing to 1.7 min.", "BoltzTraP2, band interpolation and Boltzmann transport, 3 runs (9 atoms, 6 bands): from 4 s (81 irreducible k-points) to 5 s (483 irreducible k-points) on 4 vCPUs (AMD EPYC), summing to 13 s.", "Together these used 30 vCPU-minutes."]}}